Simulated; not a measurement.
{"formula": "Hf2Pt2GaSb", "space_group": "I-42d", "property": "Seebeck coefficient against doping and temperature", "of": {"carriers": "holes"}, "method": {"name": "Boltzmann equation at a constant relaxation time, on HSE06's bands with spin–orbit coupling, as our own script fitted them to its levels and r²SCAN's", "program": "The DFT code and BoltzTraP2 26.3.1", "known_error": "In our tests on 16 doped crystals with gaps under 1 eV in r²SCAN, it missed 66 measured coefficients by 20 μV/K in the median, and nine in ten by under 70."}, "notes": ["In an intermetallic compound of a transition metal, HSE06 can make the gap far too wide.", "Each mass is that of one parabolic band with as many holes and the same conductivity or Seebeck coefficient.", "The values without an axis are for grains of all orientations side by side.", "While one sign of carrier conducts, the coefficient depends on how the relaxation time changes with energy, and not on its length. The second set of values has scattering in proportion to the density of states, which in doped crystals missed measurements by more, nearly always falling short, and sometimes had the wrong sign.", "The highest power factor is sought among the dopings of 10¹⁷ to 10²¹ per cm³ that give the coefficient the carriers' own sign, and leave the Fermi level within 0.5 eV of the gap.", "Doping only moves the Fermi level in the static crystal's bands, which is crude at 10²¹ per cm³. Phonon drag and polarons are left out, and whether the crystal can be so doped or so heated isn't calculated.", "The remaining notes are on the crystal's structure and ground state.", "In an intermetallic compound, boride, carbide or silicide of a transition metal, the gap in r²SCAN can be too wide as well as too narrow.", "With spin–orbit coupling a gap in r²SCAN is usually too narrow, so it needn't be nearer the real one than the gap without."], "caution": "Some of these results are doubtful; see the notes after them.", "structure": {"cell": {"a": 6.26, "c": 12.493}, "sites": [["Hf", "8c", 0, 0, 0.2443], ["Pt", "8d", 0.245, 0.25, 0.125], ["Ga", "4a", 0, 0, 0], ["Sb", "4b", 0, 0, 0.5]], "relaxed_in": "r²SCAN", "starting_structure": "a calculated one from the Open Quantum Materials Database"}, "values": {"net_doping_per_cm3": [1e+18, 1e+19, 1e+20, 1e+21], "seebeck_coefficient_microvolt_per_K": {"300 K": [527, 331, 150, 41], "600 K": [620, 422, 230, 79], "900 K": [656, 476, 281, 110]}, "seebeck_coefficient_with_scattering_by_density_of_states_microvolt_per_K": {"300 K": [481, 285, 109, 11], "600 K": [565, 367, 177, 26], "900 K": [598, 415, 221, 48]}, "seebeck_coefficient_by_axis_microvolt_per_K": {"a": {"300 K": [527, 331, 150, 42], "600 K": [620, 423, 231, 80], "900 K": [656, 477, 282, 111]}, "c": {"300 K": [527, 331, 150, 40], "600 K": [619, 421, 229, 77], "900 K": [656, 474, 279, 108]}}, "conductivity_over_relaxation_time_1e18_per_ohm_m_s": {"300 K": [0.036, 0.36, 3.5, 28], "600 K": [0.033, 0.33, 3.2, 26], "900 K": [0.03, 0.29, 2.9, 23]}, "conductivity_over_relaxation_time_by_axis_1e18_per_ohm_m_s": {"a": {"300 K": [0.036, 0.36, 3.5, 29], "600 K": [0.034, 0.34, 3.3, 27], "900 K": [0.031, 0.3, 2.9, 24]}, "c": {"300 K": [0.035, 0.35, 3.4, 27], "600 K": [0.032, 0.32, 3.1, 25], "900 K": [0.029, 0.28, 2.8, 22]}}, "undoped_seebeck_coefficient_microvolt_per_K": {"600 K": -1, "900 K": -32}, "undoped_seebeck_coefficient_with_scattering_by_density_of_states_microvolt_per_K": {"600 K": null, "900 K": 20}, "undoped_seebeck_coefficient_by_axis_microvolt_per_K": {"a": {"600 K": -26, "900 K": -53}, "c": {"600 K": 56, "900 K": null}}, "undoped_conductivity_over_relaxation_time_1e18_per_ohm_m_s": {"600 K": 6.4e-05, "900 K": 0.0059}, "undoped_conductivity_over_relaxation_time_by_axis_1e18_per_ohm_m_s": {"a": {"600 K": 6.7e-05, "900 K": 0.0062}, "c": {"600 K": 6e-05, "900 K": 0.0054}}, "undoped_carriers_of_each_sign_per_cm3": {"600 K": 980000000000000.0, "900 K": 9.9e+16}, "fermi_level_below_the_valence_band_top_eV": {"300 K": [-0.1, -0.03, 0.05, 0.24], "600 K": [-0.25, -0.13, 0.01, 0.22], "900 K": [-0.42, -0.24, -0.06, 0.19]}, "conductivity_mass_in_electron_masses": {"300 K": [0.78, 0.79, 0.8, 1.0], "600 K": [0.85, 0.85, 0.87, 1.1], "900 K": [0.96, 0.96, 0.98, 1.2]}, "seebeck_mass_in_electron_masses": {"300 K": [1.3, 1.3, 1.3, 1.4], "600 K": [1.3, 1.3, 1.3, 1.4], "900 K": [1.4, 1.4, 1.4, 1.3]}, "highest_power_factor_over_relaxation_time_1e10_W_per_m_K2_s": {"300 K": 7.9, "600 K": 21, "900 K": 32}, "doping_at_that_power_factor_per_cm3": {"300 K": 1e+20, "600 K": 3e+20, "900 K": 5e+20}, "seebeck_coefficient_at_that_power_factor_microvolt_per_K": {"300 K": 135, "600 K": 146, "900 K": 162}, "gap_of_these_bands_eV": 1.2}, "ground_state": {"method": "r²SCAN", "program": "dft", "energy_above_hull_meV_per_atom": 0, "magnetic_order": "none"}, "notes_on_the_results": {"notes": ["The bands are r²SCAN's, corrected by a fit to HSE06's own levels at 35 k-points. Near the edges the fit misses a point that is left out of it by about 2 meV, on average.", "The bands have a gap of 1.20 eV, against a gap of 1.00 eV in r²SCAN with spin–orbit coupling.", "Within 0.3 eV of their top, the valence bands have maxima at Γ (one valley, shared by 2 bands).", "The sums count the calculated bands' states within 1.2 eV of the band edges, with BoltzTraP2's limit on the Fermi function's argument (fd._FD_XMAX) set to 60. For the second set, our script finds the mean squared velocity at each energy in bins of 0.005 meV, on up to eight randomly shifted k-meshes.", "BoltzTraP2 interpolated the bands from 178 k-points that symmetry leaves distinct, and misses further points near the edges by about 3 meV. As a check, the sums were repeated with those further points in the interpolation, with other random shifts. That changes the given tables of Seebeck coefficients and conductivities by 8% or less, with a coefficient's size taken as at least 86 μV/K and at most 500. Any that it changes by over 10%, or doesn't give, is null, as is an axis's coefficient wherever its conductivity is. So is any mass or power factor that rests on one, or itself changes by over 10%, or whose best doping isn't settled.", "The undoped crystal's own electrons and holes change the coefficient by 10 μV/K or more up to 10¹⁸ per cm³ at 900 K, and the second set's often at heavier doping and lower temperature too. Those values hang on the gap, and on giving electrons and holes the same relaxation time.", "The undoped values hang on the gap, and the coefficient above all on the assumption that electrons and holes have the same relaxation time. At 900 K the two sets disagree even in its sign, so the bands alone don't settle it. At 600 and 900 K they hold only for a perfect crystal, since a real one's defects can outnumber so few carriers. At 300 K so few carriers cross the gap that they aren't given."]}, "run_times": {"this_property": ["r²SCAN+SOC single point with band energies, 5 runs (12 atoms, 36 k-points): from 49 s (bands at 43 k-points) to 93 s (bands at 47 k-points) on 16 vCPUs (Intel Xeon), summing to 5.3 min.", "r²SCAN+SOC single point with band energies, 2 runs (12 atoms, 36 k-points, bands at 5 k-points): 65 to 71 s each on 4 vCPUs (Intel Xeon).", "Gaussian-process model of a hybrid's correction to the bands, 3 runs: 1 to 2 s each on 4 vCPUs (Intel Xeon), summing to 5 s.", "HSE06+SOC single point with band energies, 4 runs (12 atoms, 16 k-points, light settings): from 1.9 min (bands at 9 k-points) to 3.4 min (bands at 6 k-points) on 32 vCPUs (Intel Xeon), summing to 11 min.", "BoltzTraP2, band interpolation and Boltzmann transport, 2 runs (12 atoms, 22 bands): 27 s (206 irreducible k-points) and 28 s (178 irreducible k-points) on 4 vCPUs (AMD EPYC).", "BoltzTraP2, band interpolation and search for valleys (12 atoms, 22 bands, 178 irreducible k-points): 2 s on 4 vCPUs (Intel Xeon).", "Together these used 7.3 vCPU-hours."]}}